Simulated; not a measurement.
{"formula": "AgP15", "space_group": "P-1", "property": "band gap", "method": {"name": "HSE06, without phonons or spin–orbit coupling, but for the values that name the coupling", "program": "dft", "known_error": "In our tests on 80 compounds of Cu or Ag, HSE06 missed the measured gap by 0.35 eV on average, and was usually too narrow."}, "notes": ["HSE06's band edges were sought on its k-mesh, at points where the ground state's bands lie at or near their edges, and where its own levels pointed to a narrower gap. So a place that symmetry doesn't fix is usually taken from those bands, and is only rough.", "Coordinates of k are in the reciprocal axes of the conventional cell.", "The remaining notes are on the crystal's structure and ground state.", "A crystal with this formula and space group has been made, but this one began from another, predicted structure, and needn't have the same arrangement of atoms."], "caution": "The crystal's structure or ground state is in some doubt; see the notes after the results.", "values": {"band_gap_eV": 1.64, "gap_type": "indirect", "valence_top_at": "near k = (0.03, 0.33, 0.35)", "conduction_bottom_at": "zone-boundary point k = (0.5, −0.5, 0)", "least_direct_gap_eV": 1.83, "least_direct_gap_at": "near k = (0.38, −0.65, 0.01)", "band_gap_with_spin_orbit_eV": 1.64}, "structure": {"cell": {"a": 6.986, "b": 8.995, "c": 11.191, "alpha": 100.17, "beta": 99.13, "gamma": 106.04}, "sites": [["Ag", "2i", 0.1679, 0.2753, 0.5007], ["P", "2i", 0.0568, 0.4526, 0.2276], ["P", "2i", 0.0398, 0.8372, 0.3475], ["P", "2i", 0.1099, 0.2362, 0.8539], ["P", "2i", 0.1206, 0.6518, 0.6434], ["P", "2i", 0.1682, 0.8271, 0.0722], ["P", "2i", 0.1813, 0.4949, 0.9027], ["P", "2i", 0.1966, 0.0772, 0.1479], ["P", "2i", 0.2447, 0.6856, 0.3464], ["P", "2i", 0.2684, 0.0797, 0.3506], ["P", "2i", 0.2797, 0.8824, 0.7757], ["P", "2i", 0.3668, 0.5487, 0.6286], ["P", "2i", 0.4112, 0.7758, 0.2101], ["P", "2i", 0.4591, 0.5674, 0.8263], ["P", "2i", 0.4489, -0.0021, 0.651], ["P", "2i", 0.4857, 0.1769, 0.095]], "relaxed_in": "r²SCAN+rVV10", "starting_structure": "a calculated one from the Alexandria database"}, "ground_state": {"method": "r²SCAN+rVV10", "program": "dft", "energy_above_hull_meV_per_atom": 6, "band_gap_eV": 1.16, "magnetic_order": "none"}, "notes_on_the_results": {"notes": ["Spin–orbit coupling doesn't change the gap in r²SCAN on this structure, and so is taken not to change HSE06's.", "The remaining notes are on the crystal's structure and ground state.", "The crystal's relaxation moved far from the starting structure."]}, "run_times": {"this_property": ["HSE06 single point with band energies (32 atoms, 18 k-points, bands at 9 k-points): 44 s on 32 vCPUs (AMD EPYC).", "r²SCAN single point, 2 runs (32 atoms): 8 s (18 k-points) and 25 s (72 k-points) on 16 vCPUs (AMD EPYC).", "r²SCAN single point with band energies, 5 runs (32 atoms, 18 k-points): from 7 s (bands at 15 k-points) to 28 s (bands at 78 k-points) on 16 vCPUs (AMD EPYC), summing to 82 s.", "r²SCAN+SOC single point with band energies (32 atoms, 18 k-points, with a search for the band edges over many further k-points): 26 s on 16 vCPUs (AMD EPYC).", "Together these used 61 vCPU-minutes.", "Of these, the runs added for a study of the band edges with spin–orbit coupling (methods run: r²SCAN, r²SCAN+SOC) used 38 vCPU-minutes.", "A calculation may also rest on runs that weren't added for it."]}}